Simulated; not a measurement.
{"formula": "MnGa2MoO6", "space_group": "C2/c", "property": "effective masses", "method": {"name": "r²SCAN+U without spin–orbit coupling or phonons, as the bare bands' conductivity masses, averaged over each edge's carriers at 300 K", "program": "The DFT code and BoltzTraP2 26.3.1"}, "notes": ["A carrier's mass is the harmonic mean over directions.", "The distance to the next band is the least at one k-point, among the states within 0.1 eV of the edge.", "The moments are held in their order, which a real crystal may have lost at 300 K. Another order, even of nearly the same energy, can halve or double a heavy mass.", "Values are capped at 50 mₑ. A heavier mass is only rough, and the interpolation's noise can make it far too light.", "These masses can depend strongly on the U, and with the same U two codes differed by a quarter in one of our tests. Real carriers in such a crystal may hop as small polarons, which are left out.", "Coordinates of k are in the reciprocal axes of the conventional cell.", "The remaining notes are on the crystal's structure and ground state.", "The gap in r²SCAN+U may be too narrow, but a U on Mo or W can also open a gap in a crystal that is really a metal.", "r²SCAN+U can choose the wrong magnetic order, or give one to a crystal that really has none."], "caution": "Some of these results are doubtful; see the notes after them.", "values": {"electron_mass_mₑ": 6.6, "electron_masses_by_direction_mₑ": {"along c": 2.3, "normal to the bc plane": "over 50", "along b": "over 50"}, "electron_density_of_states_mass_mₑ": 11, "effective_density_of_conduction_states_at_300_K_per_cm3": 9.5e+20, "conduction_bottom_at": "Γ", "distance_to_the_next_conduction_band_of_its_spin_eV": 0.91, "hole_mass_mₑ": 6.8, "hole_masses_by_direction_mₑ": {"at 12° from [101]": 4.8, "along b": 6.3, "at 21° from [10−1]": 13}, "hole_density_of_states_mass_mₑ": 9.4, "effective_density_of_valence_states_at_300_K_per_cm3": 7.2e+20, "valence_top_at": "near k = (1.07, 0, −0.31)", "distance_to_the_next_valence_band_of_its_spin_eV": 0.07}, "structure": {"cell": {"a": 9.718, "b": 9.221, "c": 5.307, "beta": 99.38}, "sites": [["Mn", "4e", 0, 0.086, 0.25], ["Ga", "8f", 0.1902, 0.407, 0.3017], ["Mo", "4e", 0, 0.7288, 0.25], ["O", "8f", 0.1081, 0.2613, 0.0984], ["O", "8f", 0.118, 0.1021, 0.6354], ["O", "8f", 0.1359, 0.4219, 0.623]], "relaxed_in": "r²SCAN+U (U = 1.7 eV on Mn and 2.7 eV on Mo)", "starting_structure": "a calculated one from the Alexandria database"}, "ground_state": {"method": "r²SCAN+U", "program": "dft", "energy_above_hull_meV_per_atom": 56, "magnetic_order": "antiferromagnetic"}, "notes_on_the_results": {"notes": ["Electrons, whose edge lies at Γ: 2.30 mₑ along c, 87 normal to the bc plane and 100 along b, with a harmonic mean of 6.57. Their density-of-states mass, with all bands and valleys, is 11.3 mₑ. At the edge's own wavevector, the next band of its spin lies 0.91 eV higher. Among the states within 0.1 eV of the edge, that vertical distance is no smaller.", "HSE06 puts the valence top at zone-boundary point k = (1, 0, 0), so the holes' masses may differ from these.", "The remaining notes are on the crystal's structure and ground state.", "In rougher runs, whose k-points may differ, another magnetic order has nearly the lowest one's energy, and a gap in r²SCAN+U that is about 0.4 eV narrower."], "on_the_method": {"known_error": "We have no test on magnets or on bands as narrow as its electrons' and holes', whose masses depend strongly on the functional and the U, and whose real carriers often hop as small polarons."}}, "run_times": {"this_property": ["r²SCAN+U single point with band energies, 6 runs (20 atoms, 180 k-points, spin-polarised): from 31 s (bands at 1 k-point) to 1.7 min (bands at 320 k-points) on 16 vCPUs (AMD EPYC), summing to 6.7 min.", "BoltzTraP2, band interpolation and Boltzmann transport (20 atoms, 8 bands, 425 irreducible k-points): 9 s on 4 vCPUs (AMD EPYC).", "Together these used 1.8 vCPU-hours."]}}